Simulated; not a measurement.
{"formula": "MgFe2O4", "space_group": "Imma", "property": "the optical frequencies, with the atoms that move in each", "method": {"name": "lattice dynamics at Γ, starting from the crystal as relaxed in PBE+U (U = 3.5 eV on Fe)", "program": "our DFT code", "run_in": "PBE+U", "as_run": ["Our DFT code calculated the vibrations at Γ by perturbation theory in PBE+U, for the relaxed crystal, in its magnetic order."], "in_general": "The harmonic frequencies at the zone centre of the primitive cell are calculated in the ground state's own method and magnetic order, for a metal or an insulator. They leave out the longitudinal shift, anharmonicity and the rest of the zone, so they can't show that a crystal is stable. Against 15 or more crystals' measurements, r²SCAN's and HSE06's highest frequency was typically 2 or 3% off, more if soft. Our DFT code gives the force constants, or VASP the forces on displaced atoms, from which our own scripts take them. The scripts impose the crystal's symmetry and the acoustic sum rule, and find the modes.", "caveats": ["The real crystal is a cubic spinel that is mostly inverse, with Mg and Fe mixed on the octahedral sites. This is an ordered model of the wholly inverse one, in Imma, whose a and b axes lie at 45° to the cube's."]}, "notes": ["Our DFT code calculated the vibrations at Γ by perturbation theory in PBE+U, for the relaxed crystal, in its magnetic order."], "structure": {"cell": {"a": 5.989, "b": 5.995, "c": 8.446}, "sites": [["Mg", "4a", 0, 0, 0], ["Fe", "4c", 0.25, 0.25, 0.25], ["Fe", "4e", 0, 0.25, 0.619], ["O", "8h", 0, 0.0126, 0.2487], ["O", "8i", 0.2407, 0.25, 0.0119]], "relaxed_in": "PBE+U (U = 3.5 eV on Fe)", "starting_structure": "a guess, made by putting its elements into the structure of NiFe2O4 from the Materials Project"}, "values": {"lowest_optical_vibration_at_Γ_in_cm⁻¹": 131, "highest_vibration_at_Γ_without_the_longitudinal_shift_in_cm⁻¹": 655}, "notes_on_the_results": {"notes": ["Optical vibrations at Γ in cm⁻¹, each with the element that has the largest share of its kinetic energy: 131 (86% Fe), 142 (74% Fe), 175 (56% Mg), 182 (93% Fe), 198 (76% Fe), 203 (77% Fe), 205 (79% Fe), 211 (70% Fe), 223 (46% Fe), 261 (61% Fe), 263 (58% Mg), 298 (80% O), 299 (100% O), 301 (100% O), 303 (100% O), 315 (100% O), 322 (99% O), 357 (59% O), 361 (52% O), 367 (70% O), 376 (68% O), 378 (52% O), 382 (51% Mg), 403 (47% Fe), 404 (58% Mg), 440 (85% O), 449 (84% O), 451 (83% O), 460 (62% Mg), 462 (96% O), 472 (77% O), 482 (85% O), 493 (84% O), 513 (95% O), 515 (84% O), 532 (95% O), 563 (93% O), 639 (98% O), 655 (100% O). In a polar crystal these are the transverse frequencies.", "Each element's frequency in cm⁻¹, if one of its atoms moved in every primitive cell, all in step, with the other atoms held, as a root mean square over sites and directions: Mg 338, Fe 266 and O 424. The root mean square of all the frequencies at Γ, with the three acoustic ones as zero, is 373 cm⁻¹."]}, "run_times": {"this_calculation": ["Our DFT code, PBE+U DFPT Γ-point phonons with their ground state (14 atoms, 5×5×5 k-mesh, spin-polarised): 6.5 min on 16 vCPUs (Intel Xeon)."]}}